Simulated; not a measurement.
{"formula": "LiTbP4O12", "space_group": "C2/c", "property": "infrared spectrum", "method": {"name": "r²SCAN, from the harmonic vibrations at Γ and the Born charges", "program": "our DFT code", "known_error": "In our tests of r²SCAN on 200 measured infrared and Raman lines of 41 crystals, half of the frequencies were within 1.6% and nine in ten within 7%, soft ones worst, but no intensity was compared with a measurement; none of those tests used our PAW files with 4f in the core."}, "notes": ["By symmetry, the optical modes are 26Ag + 28Bg, seen in Raman spectra alone; and 25Au + 26Bu, seen in infrared spectra alone.", "Only a few kinds of bond are examined in naming a mode's motion, so it may also stretch others.", "The lines are at their harmonic, transverse frequencies. Stability away from Γ wasn't calculated. Intensities are areas, averaged over directions and for a mole of the formula as it's written. A relative one has the largest as 100, and is null where symmetry forbids the line. Brackets give the direction of the field that is absorbed. Only the main shares of the kinetic energy are given.", "The remaining notes are on the crystal's structure and ground state.", "Tb is calculated as trivalent, with its 4f electrons held in the core, so their moment and levels are left out. Its PAW file is pslibrary's, regenerated with an added f projector that was set by agreement with VASP.", "Tb's filled 4f level can really lie above the anions' bands, and narrow the gap greatly.", "The gap in r²SCAN is usually too narrow, unless a real 4f level lies inside it."], "caution": "Some of these results are doubtful; see the notes after them.", "values": {"infrared_active_lines": 51, "strongest_line_cm-1": 1035, "its_intensity_km_per_mol": 2811, "total_intensity_km_per_mol": 13330, "highest_polar_longitudinal_frequency_cm-1": 1338, "lines": [{"frequency_cm-1": 71, "symmetry": "Bg", "relative_intensity": null, "raman_active": true, "kinetic_energy": "Tb 61%, O 26%"}, {"frequency_cm-1": 79, "symmetry": "Ag", "relative_intensity": null, "raman_active": true, "kinetic_energy": "O 40%, Tb 37%, P 22%"}, {"frequency_cm-1": 92, "symmetry": "Bg", "relative_intensity": null, "raman_active": true, "kinetic_energy": "O 61%, P 27%"}, {"frequency_cm-1": 99, "symmetry": "Bu (⊥ b)", "relative_intensity": 0, "raman_active": false, "kinetic_energy": "O 76%"}, {"frequency_cm-1": 112, "symmetry": "Bg", "relative_intensity": null, "raman_active": true, "kinetic_energy": "Tb 49%, O 46%"}, {"frequency_cm-1": 119, "symmetry": "Ag", "relative_intensity": null, "raman_active": true, "kinetic_energy": "O 67%, P 19%"}, {"frequency_cm-1": 124, "symmetry": "Bg", "relative_intensity": null, "raman_active": true, "kinetic_energy": "O 77%"}, {"frequency_cm-1": 124, "symmetry": "Ag", "relative_intensity": null, "raman_active": true, "kinetic_energy": "O 40%, Tb 39%, P 21%"}, {"frequency_cm-1": 129, "symmetry": "Au (∥ b)", "relative_intensity": 2, "raman_active": false, "kinetic_energy": "O 50%, Tb 31%, P 19%"}, {"frequency_cm-1": 133, "symmetry": "Bg", "relative_intensity": null, "raman_active": true, "kinetic_energy": "O 60%, P 27%"}, {"frequency_cm-1": 136, "symmetry": "Bu (⊥ b)", "relative_intensity": 2, "raman_active": false, "kinetic_energy": "O 77%"}, {"frequency_cm-1": 150, "symmetry": "Au (∥ b)", "relative_intensity": 2, "raman_active": false, "kinetic_energy": "O 49%, Tb 32%, P 20%"}, {"frequency_cm-1": 150, "symmetry": "Bu (⊥ b)", "relative_intensity": 0, "raman_active": false, "kinetic_energy": "O 67%, P 16%"}, {"frequency_cm-1": 152, "symmetry": "Ag", "relative_intensity": null, "raman_active": true, "kinetic_energy": "O 79%, P 19%"}, {"frequency_cm-1": 163, "symmetry": "Bu (⊥ b)", "relative_intensity": 6, "raman_active": false, "kinetic_energy": "Tb 47%, O 33%, P 19%"}, {"frequency_cm-1": 164, "symmetry": "Bg", "relative_intensity": null, "raman_active": true, "kinetic_energy": "O 60%, P 23%, Tb 15%"}, {"frequency_cm-1": 168, "symmetry": "Au (∥ b)", "relative_intensity": 0, "raman_active": false, "kinetic_energy": "O 73%, P 26%"}, {"frequency_cm-1": 175, "symmetry": "Bu (⊥ b)", "relative_intensity": 2, "raman_active": false, "kinetic_energy": "Tb 43%, O 41%"}, {"frequency_cm-1": 180, "symmetry": "Au (∥ b)", "relative_intensity": 0, "raman_active": false, "kinetic_energy": "O 84%"}, {"frequency_cm-1": 183, "symmetry": "Bg", "relative_intensity": null, "raman_active": true, "kinetic_energy": "O 55%, Tb 24%, P 20%"}, {"frequency_cm-1": 192, "symmetry": "Ag", "relative_intensity": null, "raman_active": true, "kinetic_energy": "O 62%, P 35%"}, {"frequency_cm-1": 200, "symmetry": "Bu (⊥ b)", "relative_intensity": 0, "raman_active": false, "kinetic_energy": "O 88%"}, {"frequency_cm-1": 200, "symmetry": "Ag", "relative_intensity": null, "raman_active": true, "kinetic_energy": "O 82%"}, {"frequency_cm-1": 202, "symmetry": "Au (∥ b)", "relative_intensity": 0, "raman_active": false, "kinetic_energy": "O 78%, P 21%"}, {"frequency_cm-1": 215, "symmetry": "Bg", "relative_intensity": null, "raman_active": true, "kinetic_energy": "O 74%"}, {"frequency_cm-1": 224, "symmetry": "Ag", "relative_intensity": null, "raman_active": true, "kinetic_energy": "O 89%"}, {"frequency_cm-1": 227, "symmetry": "Au (∥ b)", "relative_intensity": 0, "raman_active": false, "kinetic_energy": "O 87%"}, {"frequency_cm-1": 263, "symmetry": "Bg", "relative_intensity": null, "raman_active": true, "kinetic_energy": "O 75%"}, {"frequency_cm-1": 278, "symmetry": "Bu (⊥ b)", "relative_intensity": 5, "raman_active": false, "kinetic_energy": "O 77%"}, {"frequency_cm-1": 284, "symmetry": "Ag", "relative_intensity": null, "raman_active": true, "kinetic_energy": "O 87%"}, {"frequency_cm-1": 287, "symmetry": "Au (∥ b)", "relative_intensity": 0, "raman_active": false, "kinetic_energy": "O 88%"}, {"frequency_cm-1": 307, "symmetry": "Bu (⊥ b)", "relative_intensity": 6, "raman_active": false, "kinetic_energy": "O 84%"}, {"frequency_cm-1": 310, "symmetry": "Bg", "relative_intensity": null, "raman_active": true, "kinetic_energy": "O 75%, Li 21%"}, {"frequency_cm-1": 316, "symmetry": "Bg", "relative_intensity": null, "raman_active": true, "kinetic_energy": "O 75%, Li 17%"}, {"frequency_cm-1": 320, "symmetry": "Ag", "relative_intensity": null, "raman_active": true, "kinetic_energy": "O 84%"}, {"frequency_cm-1": 324, "symmetry": "Au (∥ b)", "relative_intensity": 0, "raman_active": false, "kinetic_energy": "O 93%"}, {"frequency_cm-1": 336, "symmetry": "Bu (⊥ b)", "relative_intensity": 6, "raman_active": false, "kinetic_energy": "O 53%, Li 34%"}, {"frequency_cm-1": 337, "symmetry": "Au (∥ b)", "relative_intensity": 0, "raman_active": false, "kinetic_energy": "O 74%, Li 16%"}, {"frequency_cm-1": 338, "symmetry": "Ag", "relative_intensity": null, "raman_active": true, "kinetic_energy": "O 89%"}, {"frequency_cm-1": 344, "symmetry": "Bu (⊥ b)", "relative_intensity": 5, "raman_active": false, "kinetic_energy": "O 80%"}, {"frequency_cm-1": 357, "symmetry": "Bg", "relative_intensity": null, "raman_active": true, "kinetic_energy": "O 45%, Li 43%"}, {"frequency_cm-1": 359, "symmetry": "Au (∥ b)", "relative_intensity": 0, "raman_active": false, "kinetic_energy": "O 80%"}, {"frequency_cm-1": 385, "symmetry": "Ag", "relative_intensity": null, "raman_active": true, "kinetic_energy": "O 80%, P 20%"}, {"frequency_cm-1": 387, "symmetry": "Bu (⊥ b)", "relative_intensity": 4, "raman_active": false, "kinetic_energy": "Li 57%, O 39%"}, {"frequency_cm-1": 387, "symmetry": "Au (∥ b)", "relative_intensity": 0, "raman_active": false, "kinetic_energy": "O 84%"}, {"frequency_cm-1": 389, "symmetry": "Bg", "relative_intensity": null, "raman_active": true, "kinetic_energy": "O 57%, Li 39%"}, {"frequency_cm-1": 395, "symmetry": "Bu (⊥ b)", "relative_intensity": 7, "raman_active": false, "kinetic_energy": "O 65%, Li 21%"}, {"frequency_cm-1": 400, "symmetry": "Bg", "relative_intensity": null, "raman_active": true, "kinetic_energy": "O 69%, Li 19%"}, {"frequency_cm-1": 401, "symmetry": "Ag", "relative_intensity": null, "raman_active": true, "kinetic_energy": "O 82%, Li 16%"}, {"frequency_cm-1": 416, "symmetry": "Ag", "relative_intensity": null, "raman_active": true, "kinetic_energy": "O 71%, P 17%"}, {"frequency_cm-1": 427, "symmetry": "Bu (⊥ b)", "relative_intensity": 7, "raman_active": false, "kinetic_energy": "O 82%"}, {"frequency_cm-1": 433, "symmetry": "Au (∥ b)", "relative_intensity": 5, "raman_active": false, "kinetic_energy": "O 69%, P 30%"}, {"frequency_cm-1": 435, "symmetry": "Bg", "relative_intensity": null, "raman_active": true, "kinetic_energy": "O 94%"}, {"frequency_cm-1": 446, "symmetry": "Bg", "relative_intensity": null, "raman_active": true, "kinetic_energy": "O 50%, P 27%, Li 23%"}, {"frequency_cm-1": 451, "symmetry": "Ag", "relative_intensity": null, "raman_active": true, "kinetic_energy": "O 54%, Li 28%, P 18%"}, {"frequency_cm-1": 452, "symmetry": "Bu (⊥ b)", "relative_intensity": 5, "raman_active": false, "kinetic_energy": "O 55%, P 31%"}, {"frequency_cm-1": 463, "symmetry": "Au (∥ b)", "relative_intensity": 1, "raman_active": false, "kinetic_energy": "O 45%, Li 43%"}, {"frequency_cm-1": 473, "symmetry": "Au (∥ b)", "relative_intensity": 1, "raman_active": false, "kinetic_energy": "O 69%, P 30%"}, {"frequency_cm-1": 476, "symmetry": "Ag", "relative_intensity": null, "raman_active": true, "kinetic_energy": "O 59%, P 38%"}, {"frequency_cm-1": 498, "symmetry": "Bu (⊥ b)", "relative_intensity": 16, "raman_active": false, "kinetic_energy": "O 69%, P 28%"}, {"frequency_cm-1": 506, "symmetry": "Bg", "relative_intensity": null, "raman_active": true, "kinetic_energy": "O 60%, P 36%"}, {"frequency_cm-1": 507, "symmetry": "Bu (⊥ b)", "relative_intensity": 1, "raman_active": false, "kinetic_energy": "O 58%, P 34%"}, {"frequency_cm-1": 510, "symmetry": "Au (∥ b)", "relative_intensity": 44, "raman_active": false, "kinetic_energy": "O 57%, P 25%, Li 18%"}, {"frequency_cm-1": 525, "symmetry": "Bg", "relative_intensity": null, "raman_active": true, "kinetic_energy": "O 90%"}, {"frequency_cm-1": 525, "symmetry": "Ag", "relative_intensity": null, "raman_active": true, "kinetic_energy": "O 56%, P 24%, Li 19%"}, {"frequency_cm-1": 541, "symmetry": "Bu (⊥ b)", "relative_intensity": 5, "raman_active": false, "kinetic_energy": "O 87%"}, {"frequency_cm-1": 565, "symmetry": "Bg", "relative_intensity": null, "raman_active": true, "kinetic_energy": "O 65%, P 26%"}, {"frequency_cm-1": 574, "symmetry": "Au (∥ b)", "relative_intensity": 6, "raman_active": false, "kinetic_energy": "O 70%, P 29%"}, {"frequency_cm-1": 577, "symmetry": "Ag", "relative_intensity": null, "raman_active": true, "kinetic_energy": "O 71%, P 26%"}, {"frequency_cm-1": 591, "symmetry": "Ag", "relative_intensity": null, "raman_active": true, "kinetic_energy": "O 82%, P 17%"}, {"frequency_cm-1": 593, "symmetry": "Bu (⊥ b)", "relative_intensity": 0, "raman_active": false, "kinetic_energy": "O 68%, P 31%"}, {"frequency_cm-1": 596, "symmetry": "Au (∥ b)", "relative_intensity": 0, "raman_active": false, "kinetic_energy": "O 80%, P 17%"}, {"frequency_cm-1": 597, "symmetry": "Bg", "relative_intensity": null, "raman_active": true, "kinetic_energy": "O 69%, P 30%"}, {"frequency_cm-1": 680, "symmetry": "Au (∥ b)", "relative_intensity": 0, "raman_active": false, "kinetic_energy": "O 63%, P 37%"}, {"frequency_cm-1": 696, "symmetry": "Ag", "relative_intensity": null, "raman_active": true, "kinetic_energy": "O 64%, P 36%"}, {"frequency_cm-1": 720, "symmetry": "Bg", "relative_intensity": null, "raman_active": true, "kinetic_energy": "P 56%, O 44%"}, {"frequency_cm-1": 726, "symmetry": "Bu (⊥ b)", "relative_intensity": 4, "raman_active": false, "kinetic_energy": "P 53%, O 47%"}, {"frequency_cm-1": 752, "symmetry": "Bu (⊥ b)", "relative_intensity": 7, "raman_active": false, "kinetic_energy": "O 52%, P 47%"}, {"frequency_cm-1": 770, "symmetry": "Bg", "relative_intensity": null, "raman_active": true, "kinetic_energy": "O 57%, P 42%"}, {"frequency_cm-1": 797, "symmetry": "Ag", "relative_intensity": null, "raman_active": true, "kinetic_energy": "P 75%, O 25%", "motion": "stretches P–O"}, {"frequency_cm-1": 808, "symmetry": "Au (∥ b)", "relative_intensity": 2, "raman_active": false, "kinetic_energy": "P 71%, O 28%", "motion": "stretches P–O"}, {"frequency_cm-1": 917, "symmetry": "Ag", "relative_intensity": null, "raman_active": true, "kinetic_energy": "O 86%", "motion": "stretches P–O"}, {"frequency_cm-1": 918, "symmetry": "Au (∥ b)", "relative_intensity": 54, "raman_active": false, "kinetic_energy": "O 87%", "motion": "stretches P–O"}, {"frequency_cm-1": 1002, "symmetry": "Bu (⊥ b)", "relative_intensity": 11, "raman_active": false, "kinetic_energy": "O 79%, P 21%", "motion": "stretches P–O"}, {"frequency_cm-1": 1007, "symmetry": "Bg", "relative_intensity": null, "raman_active": true, "kinetic_energy": "O 79%, P 21%", "motion": "stretches P–O"}, {"frequency_cm-1": 1035, "symmetry": "Bu (⊥ b)", "relative_intensity": 100, "raman_active": false, "kinetic_energy": "O 77%, P 23%", "motion": "stretches P–O"}, {"frequency_cm-1": 1048, "symmetry": "Bg", "relative_intensity": null, "raman_active": true, "kinetic_energy": "O 73%, P 27%", "motion": "stretches P–O"}, {"frequency_cm-1": 1069, "symmetry": "Au (∥ b)", "relative_intensity": 1, "raman_active": false, "kinetic_energy": "O 96%", "motion": "stretches P–O"}, {"frequency_cm-1": 1070, "symmetry": "Ag", "relative_intensity": null, "raman_active": true, "kinetic_energy": "O 98%", "motion": "stretches P–O"}, {"frequency_cm-1": 1077, "symmetry": "Au (∥ b)", "relative_intensity": 19, "raman_active": false, "kinetic_energy": "O 74%, P 26%", "motion": "stretches P–O"}, {"frequency_cm-1": 1084, "symmetry": "Ag", "relative_intensity": null, "raman_active": true, "kinetic_energy": "O 71%, P 28%", "motion": "stretches P–O"}, {"frequency_cm-1": 1100, "symmetry": "Bg", "relative_intensity": null, "raman_active": true, "kinetic_energy": "O 78%, P 22%", "motion": "stretches P–O"}, {"frequency_cm-1": 1105, "symmetry": "Bu (⊥ b)", "relative_intensity": 5, "raman_active": false, "kinetic_energy": "O 77%, P 22%", "motion": "stretches P–O"}, {"frequency_cm-1": 1121, "symmetry": "Bu (⊥ b)", "relative_intensity": 12, "raman_active": false, "kinetic_energy": "O 79%, P 21%", "motion": "stretches P–O"}, {"frequency_cm-1": 1128, "symmetry": "Bg", "relative_intensity": null, "raman_active": true, "kinetic_energy": "O 77%, P 23%", "motion": "stretches P–O"}, {"frequency_cm-1": 1160, "symmetry": "Au (∥ b)", "relative_intensity": 0, "raman_active": false, "kinetic_energy": "O 71%, P 29%", "motion": "stretches P–O"}, {"frequency_cm-1": 1178, "symmetry": "Ag", "relative_intensity": null, "raman_active": true, "kinetic_energy": "O 69%, P 31%", "motion": "stretches P–O"}, {"frequency_cm-1": 1218, "symmetry": "Bg", "relative_intensity": null, "raman_active": true, "kinetic_energy": "O 56%, P 44%", "motion": "stretches P–O"}, {"frequency_cm-1": 1221, "symmetry": "Bu (⊥ b)", "relative_intensity": 9, "raman_active": false, "kinetic_energy": "O 56%, P 44%", "motion": "stretches P–O"}, {"frequency_cm-1": 1226, "symmetry": "Ag", "relative_intensity": null, "raman_active": true, "kinetic_energy": "O 57%, P 43%", "motion": "stretches P–O"}, {"frequency_cm-1": 1243, "symmetry": "Bu (⊥ b)", "relative_intensity": 84, "raman_active": false, "kinetic_energy": "O 54%, P 46%", "motion": "stretches P–O"}, {"frequency_cm-1": 1246, "symmetry": "Au (∥ b)", "relative_intensity": 23, "raman_active": false, "kinetic_energy": "O 55%, P 45%", "motion": "stretches P–O"}, {"frequency_cm-1": 1246, "symmetry": "Ag", "relative_intensity": null, "raman_active": true, "kinetic_energy": "O 55%, P 45%", "motion": "stretches P–O"}, {"frequency_cm-1": 1258, "symmetry": "Bg", "relative_intensity": null, "raman_active": true, "kinetic_energy": "O 54%, P 46%", "motion": "stretches P–O"}, {"frequency_cm-1": 1324, "symmetry": "Au (∥ b)", "relative_intensity": 0, "raman_active": false, "kinetic_energy": "O 56%, P 44%", "motion": "stretches P–O"}]}, "structure": {"cell": {"a": 16.279, "b": 7.021, "c": 9.6, "beta": 126.14}, "sites": [["Li", "4e", 0, 0.2064, 0.25], ["Tb", "4e", 0, 0.7033, 0.25], ["P", "8f", 0.1374, 0.9471, 0.6602], ["P", "8f", 0.1463, 0.3493, 0.5969], ["O", "8f", 0.0648, 0.0032, 0.2025], ["O", "8f", 0.0704, 0.4147, 0.4161], ["O", "8f", 0.113, 0.2172, 0.0439], ["O", "8f", 0.1283, 0.3847, 0.7295], ["O", "8f", 0.1568, 0.1245, 0.5802], ["O", "8f", 0.2449, 0.079, 0.3428]], "relaxed_in": "r²SCAN", "starting_structure": "a measured one from the Crystallography Open Database"}, "ground_state": {"method": "r²SCAN", "program": "our DFT code", "energy_above_hull_meV_per_atom": 0, "magnetic_order_without_4f_moments": "none"}, "notes_on_the_results": {"notes": ["The second strongest line, at 1243 cm⁻¹, is 84% as strong as the strongest, so a small error could make them change places.", "The Born charges, as means over directions and each element's atoms, are 1.10 for Li, 4.06 for Tb, 3.64 for P and −1.64 for O. A line's dipole needn't follow from the mean Born charges, since their principal values run from −3.41 to −0.89 for O."]}, "run_times": {"this_property": ["Our DFT code, r²SCAN DFPT Γ-point phonons, permittivity and Born charges with their ground state (36 atoms, 24 k-points): 3.3 min on one H100 GPU."]}}